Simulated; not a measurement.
{"material": "amorphous SiO₂/largely crystalline HfO₂ with an oxide layer of 75% Ti and 25% Y", "family": "dipole layers between amorphous silica and largely crystalline hafnia", "design": {"dopant": "Ti", "codopant": "Y", "share": 25}, "added_cations_1e14_per_cm2": {"Ti": 5.44, "Y": 1.81}, "method": "Learned potentials made this structure. NEP89 quenched the two films, and PET-MAD relaxed them, and then, with every mass set to 25 u, melted the middle of the stack at 5000 K, held it at 3200 K for 4.5 ps, cooled it to 1400 K in 9 ps and then to 100 K, and relaxed it. r²SCAN at 500 eV (PAW, Γ point, dipole correction) then relaxed it for up to 12 steps, towards 0.12 eV/Å. Atoms tagged 0 stayed where the potentials put them, and those tagged 2 moved as one body. The undoped stacks' and crystalline oxides' values were calculated beforehand in the DFT code, with the same PAW files. A threshold shift is the vacuum step of a blank, which is the same stack with a layer of HfO₂, less this stack's.", "check_against_measurements": "This method missed its check: for six elements, differences between mean shifts were 0.32 V off, where 0.25 was allowed and predicting no change gives 0.44. That supports a large change's direction, and not its size. The other quantities are unchecked. Measured with Ti alone, in other stacks: about +0.25 V for 1 nm of its oxide (Maeng et al., Applied Physics Letters 96, 082905, 2010). Measured with Y alone, in other stacks: −0.14 V for 0.1 nm of its oxide, and −0.22 V for 0.7 nm (Zheng et al., IEEE Transactions on Electron Devices, 2022).", "limits": "There is no silicon channel, gate metal or fixed charge, and the layer was put at the interface by hand. The potentials have no explicit long-range electrostatics. PET-MAD's energies favour large dipoles more than r²SCAN's do, so it probably exaggerates differences between layers. The slab's free faces can set its gap. The melt's height is fixed by an assumed volume for each oxide, which the added thickness mostly repeats.", "note": "This is one small glass. Its step scatters from glass to glass by 0.6 to 1.2 V, depending on the layer, so only the mean of many is a prediction. A state's shares are as the DFT code divides it among the atoms, and another division would give other shares.", "zero_of_the_shifts": "The blank only adds HfO₂ to HfO₂, which should shift nothing, yet its vacuum step lies 0.26 ± 0.05 V from that of the stack with no layer, for an unknown cause. So the zero of these shifts is unsure by about that much, and those from the blank were mostly more negative than the measured ones. This layer's mean shift is negative from the blank and positive from the stack with no layer, so the calculation doesn't show which way it moves a threshold.", "threshold_shift_of_all_cells_V": {"mean": -0.105, "standard_error": 0.063, "cells": 127, "mean_from_the_stack_with_no_layer": 0.158}, "r2SCAN": {"vacuum_step_hafnia_less_silica_eV": -0.593, "slab_gap_eV": 2.8, "highest_filled_state_shares": {"O": 0.95, "Si": 0.0, "Hf": 0.05, "Ti": 0.0, "Y": 0.0}, "lowest_empty_state_shares": {"O": 0.19, "Si": 0.01, "Hf": 0.01, "Ti": 0.79, "Y": 0.0}, "threshold_shift_V": -1.103, "largest_force_left_eV_per_angstrom": 0.095, "dopants": {"Ti": {"effective_coordination_number": 4.54, "oxygen_bond_angstrom": 1.889, "share_of_its_oxygens_on_Si": 0.25, "share_of_its_oxygens_on_Hf": 0.54}, "Y": {"effective_coordination_number": 3.83, "oxygen_bond_angstrom": 2.221, "share_of_its_oxygens_on_Si": 0.6, "share_of_its_oxygens_on_Hf": 0.5}}, "Si_O_Si_bridges": 43, "oxygens_on_one_Si": 10, "O_O_bonds": 0}, "structure_from_the_learned_potentials": {"cell_angstrom": [10.5, 10.5, 29.0], "elements": "O O O O O Si Si O O O O O O O Si O O Si O O O Si Si Si Si O O Si O O O Si O Si O O O O O O O Si O O O Si O Si O O Si Si O O Si O Si O O Si Si O O O Si O Si O O Si O Si O O O O Hf Hf O Hf Hf O O O O O O O O Hf O O Hf Hf O Hf O Hf Hf O O O Hf O Hf Hf O Hf O Hf O O O O Hf O Hf Hf O Hf O Hf O Hf O O O O O O O O O O O O O O O Hf Hf Hf O O Ti Y Ti Y O O Ti O Ti O O O O O O O O O O O O Ti Ti", "tags": "00010000110000011110000101110100111110010010011010111110110100111001111021121221221111122221212221111121122211212212122211121112221211222121211211111111111111111111111", "positions_angstrom": [[8.595, 2.858, 5.209], [7.49, 2.323, 7.52], [4.572, 2.184, 7.804], [2.577, 6.424, 12.12], [8.938, 7.068, 8.461], [7.246, 3.088, 6.111], [4.482, 1.883, 6.215], [7.182, 4.684, 6.393], [4.889, 1.677, 12.836], [4.958, 0.022, 9.457], [0.291, 10.341, 7.874], [3.583, 8.041, 5.758], [9.866, 8.601, 6.168], [5.073, 6.066, 6.322], [10.054, 2.414, 5.812], [6.335, 3.654, 12.047], [8.465, 5.331, 12.855], [4.28, 1.528, 9.264], [9.739, 1.083, 15.195], [5.875, 2.416, 5.531], [7.478, 7.368, 6.359], [3.532, 6.531, 6.362], [8.811, 2.454, 8.442], [2.744, 7.998, 11.782], [6.568, 6.095, 6.896], [8.971, 4.113, 9.055], [2.772, 0.856, 9.565], [2.38, 4.812, 11.845], [2.935, 6.519, 7.882], [2.677, 4.758, 10.222], [10.207, 0.818, 5.474], [3.209, 9.513, 6.345], [1.001, 4.16, 12.378], [10.319, 9.163, 11.889], [10.123, 8.946, 15.273], [10.224, 8.31, 17.986], [8.983, 1.185, 9.4], [2.65, 5.409, 5.548], [6.499, 6.269, 8.517], [4.701, 2.622, 10.343], [4.184, 0.282, 5.97], [2.167, 3.931, 6.089], [0.741, 5.814, 8.688], [8.343, 9.506, 7.986], [10.048, 2.59, 7.422], [6.2, 6.731, 10.047], [3.643, 3.945, 12.418], [9.527, 10.202, 8.884], [7.568, 6.414, 10.885], [0.786, 3.398, 5.386], [8.928, 6.474, 11.78], [0.181, 10.373, 14.614], [9.976, 9.534, 10.322], [3.009, 8.533, 10.26], [9.718, 5.656, 9.123], [2.064, 4.099, 7.723], [3.441, 9.83, 9.408], [1.328, 8.66, 12.136], [1.741, 9.798, 5.75], [4.845, 3.001, 11.903], [8.673, 8.107, 7.192], [3.147, 9.31, 7.948], [9.981, 5.923, 10.725], [4.051, 8.622, 12.522], [5.638, 8.63, 12.136], [3.262, 2.797, 5.684], [2.335, 5.307, 8.794], [5.897, 8.268, 10.532], [6.311, 10.04, 12.528], [6.165, 0.875, 13.452], [9.306, 7.939, 12.308], [0.245, 10.005, 6.284], [4.04, 2.757, 23.724], [2.554, 2.744, 19.747], [5.164, 2.718, 20.067], [1.599, 2.756, 23.784], [8.955, 1.035, 19.68], [2.748, 4.505, 23.359], [9.248, 8.005, 21.77], [1.202, 9.863, 18.512], [0.16, 6.255, 22.26], [9.289, 9.76, 23.72], [5.155, 5.946, 20.033], [2.585, 6.217, 16.278], [9.787, 6.182, 16.765], [7.901, 9.771, 19.819], [9.598, 3.934, 15.081], [9.288, 2.76, 23.723], [6.847, 2.758, 23.777], [2.747, 1.005, 23.358], [6.528, 1.008, 21.959], [7.816, 2.812, 19.775], [7.994, 4.507, 23.351], [3.694, 4.47, 19.744], [1.599, 9.754, 23.783], [0.162, 2.757, 22.254], [9.251, 1.014, 21.766], [1.044, 2.619, 18.411], [3.825, 0.985, 19.598], [7.811, 6.312, 20.014], [2.452, 5.832, 19.109], [5.787, 0.612, 15.024], [2.747, 8.004, 23.36], [5.046, 0.997, 17.822], [1.114, 6.515, 17.801], [5.41, 6.258, 22.25], [6.524, 4.508, 21.96], [7.995, 8.006, 23.352], [7.633, 7.94, 18.136], [6.393, 2.778, 18.29], [4.0, 1.008, 21.772], [10.207, 10.366, 12.983], [6.848, 6.258, 23.776], [4.041, 9.76, 23.73], [9.037, 7.986, 19.694], [3.999, 8.011, 21.773], [6.417, 9.798, 18.414], [7.997, 1.008, 23.35], [1.276, 1.006, 21.968], [0.163, 9.755, 22.253], [10.356, 6.227, 19.754], [8.902, 4.587, 19.699], [2.516, 10.044, 19.886], [5.41, 2.757, 22.251], [1.885, 4.033, 17.273], [9.815, 3.85, 17.926], [7.776, 9.65, 16.344], [1.274, 4.508, 21.973], [1.601, 6.255, 23.791], [4.043, 6.258, 23.727], [10.385, 9.713, 20.136], [6.848, 9.758, 23.778], [7.378, 4.764, 18.081], [5.319, 10.109, 20.044], [9.245, 4.513, 21.768], [3.997, 4.511, 21.77], [9.289, 6.257, 23.731], [10.369, 2.788, 20.132], [1.276, 8.002, 21.971], [7.82, 1.138, 15.73], [5.409, 9.758, 22.254], [6.273, 6.437, 18.515], [2.219, 8.314, 17.57], [6.526, 8.008, 21.961], [8.842, 4.552, 16.535], [9.61, 3.354, 13.137], [8.889, 8.171, 16.398], [3.587, 1.0, 15.813], [7.606, 1.62, 13.649], [4.609, 8.27, 15.312], [3.501, 4.483, 16.499], [5.086, 8.2, 18.068], [5.961, 6.912, 14.949], [5.114, 6.107, 16.617], [1.736, 0.163, 14.906], [7.561, 1.044, 18.02], [5.706, 5.312, 14.108], [10.337, 0.946, 18.204], [7.624, 6.935, 15.602], [4.629, 3.997, 17.948], [2.35, 1.028, 17.746], [7.381, 2.984, 16.391], [3.68, 3.105, 15.45], [6.331, 7.474, 13.064], [5.235, 5.822, 10.971], [3.851, 7.616, 16.772], [6.416, 5.419, 12.444]]}, "structure_after_r2SCAN": {"cell_angstrom": [10.5, 10.5, 29.0], "elements": "O O O O O Si Si O O O O O O O Si O O Si O O O Si Si Si Si O O Si O O O Si O Si O O O O O O O Si O O O Si O Si O O Si Si O O Si O Si O O Si Si O O O Si O Si O O Si O Si O O O O Hf Hf O Hf Hf O O O O O O O O Hf O O Hf Hf O Hf O Hf Hf O O O Hf O Hf Hf O Hf O Hf O O O O Hf O Hf Hf O Hf O Hf O Hf O O O O O O O O O O O O O O O Hf Hf Hf O O Ti Y Ti Y O O Ti O Ti O O O O O O O O O O O O Ti Ti", "tags": "00010000110000011110000101110100111110010010011010111110110100111001111021121221221111122221212221111121122211212212122211121112221211222121211211111111111111111111111", "positions_angstrom": [[8.595, 2.858, 5.209], [7.49, 2.323, 7.52], [4.572, 2.184, 7.804], [2.608, 6.499, 12.13], [8.938, 7.068, 8.461], [7.246, 3.088, 6.111], [4.482, 1.883, 6.215], [7.182, 4.684, 6.393], [4.917, 1.768, 12.816], [4.9, 0.077, 9.505], [0.291, 10.341, 7.874], [3.583, 8.041, 5.758], [9.866, 8.601, 6.168], [5.073, 6.066, 6.322], [10.054, 2.414, 5.812], [6.316, 3.748, 11.988], [8.457, 5.414, 12.838], [4.222, 1.572, 9.268], [9.871, 1.461, 14.881], [5.875, 2.416, 5.531], [7.478, 7.368, 6.359], [3.532, 6.531, 6.362], [8.811, 2.454, 8.442], [2.779, 8.068, 11.784], [6.568, 6.095, 6.896], [8.967, 4.112, 9.052], [2.707, 0.899, 9.504], [2.41, 4.896, 11.844], [2.935, 6.519, 7.882], [2.713, 4.823, 10.225], [10.207, 0.818, 5.474], [3.209, 9.513, 6.345], [1.038, 4.224, 12.334], [10.377, 9.224, 11.862], [10.319, 9.29, 15.142], [10.452, 8.669, 17.81], [8.98, 1.182, 9.393], [2.65, 5.409, 5.548], [6.499, 6.269, 8.517], [4.613, 2.683, 10.336], [4.184, 0.282, 5.97], [2.167, 3.931, 6.089], [0.739, 5.802, 8.681], [8.343, 9.506, 7.986], [10.048, 2.59, 7.422], [6.23, 6.808, 10.027], [3.664, 4.04, 12.429], [9.527, 10.202, 8.884], [7.602, 6.504, 10.857], [0.786, 3.398, 5.386], [8.954, 6.542, 11.767], [0.323, 10.685, 14.416], [10.018, 9.522, 10.287], [2.967, 8.58, 10.248], [9.718, 5.655, 9.125], [2.064, 4.099, 7.723], [3.392, 9.876, 9.402], [1.38, 8.74, 12.183], [1.741, 9.798, 5.75], [4.837, 3.093, 11.881], [8.673, 8.107, 7.192], [3.147, 9.31, 7.948], [9.985, 5.942, 10.718], [4.114, 8.712, 12.45], [5.695, 8.752, 12.048], [3.262, 2.797, 5.684], [2.335, 5.307, 8.794], [5.939, 8.364, 10.452], [6.364, 10.17, 12.443], [6.271, 1.02, 13.348], [9.376, 7.997, 12.303], [0.245, 10.005, 6.284], [4.307, 3.124, 23.553], [2.801, 3.103, 19.547], [5.42, 3.095, 19.902], [1.866, 3.123, 23.614], [9.19, 1.41, 19.515], [3.015, 4.872, 23.188], [9.515, 8.372, 21.599], [1.435, 10.223, 18.328], [0.427, 6.622, 22.089], [9.556, 10.127, 23.55], [5.411, 6.294, 19.856], [2.802, 6.566, 16.09], [9.981, 6.553, 16.583], [8.152, 10.136, 19.65], [9.878, 4.262, 14.994], [9.555, 3.126, 23.552], [7.114, 3.124, 23.607], [3.014, 1.372, 23.187], [6.795, 1.375, 21.788], [8.057, 3.179, 19.602], [8.261, 4.874, 23.181], [3.96, 4.813, 19.58], [1.866, 10.12, 23.612], [0.428, 3.124, 22.083], [9.518, 1.38, 21.596], [1.273, 2.978, 18.235], [4.069, 1.345, 19.438], [8.061, 6.677, 19.854], [2.729, 6.147, 18.848], [5.972, 0.839, 14.948], [3.014, 8.371, 23.189], [5.27, 1.352, 17.669], [1.322, 6.844, 17.617], [5.676, 6.624, 22.079], [6.791, 4.875, 21.79], [8.262, 8.373, 23.181], [7.887, 8.298, 17.986], [6.62, 3.141, 18.123], [4.267, 1.375, 21.602], [10.284, 10.533, 12.822], [7.115, 6.625, 23.605], [4.308, 10.127, 23.559], [9.292, 8.361, 19.534], [4.266, 8.378, 21.602], [6.651, 10.16, 18.266], [8.264, 1.375, 23.179], [1.543, 1.373, 21.798], [0.43, 10.122, 22.083], [10.613, 6.582, 19.548], [9.131, 4.952, 19.55], [2.767, 10.404, 19.68], [5.677, 3.124, 22.08], [2.034, 4.382, 17.045], [10.041, 4.225, 17.782], [8.015, 9.991, 16.219], [1.541, 4.875, 21.802], [1.868, 6.622, 23.62], [4.31, 6.624, 23.556], [10.642, 10.075, 19.956], [7.115, 10.125, 23.607], [7.59, 5.113, 17.911], [5.571, 10.478, 19.884], [9.512, 4.88, 21.597], [4.264, 4.878, 21.599], [9.556, 6.623, 23.561], [10.617, 3.145, 19.959], [1.543, 8.368, 21.8], [7.965, 1.429, 15.587], [5.676, 10.125, 22.084], [6.526, 6.808, 18.357], [2.433, 8.647, 17.4], [6.792, 8.375, 21.79], [9.057, 4.887, 16.387], [9.712, 3.398, 13.16], [9.103, 8.476, 16.273], [3.74, 1.351, 15.62], [7.698, 1.803, 13.457], [4.828, 8.538, 15.163], [3.683, 4.82, 16.348], [5.332, 8.561, 17.907], [6.121, 7.156, 14.853], [5.313, 6.431, 16.537], [1.866, 0.536, 14.682], [7.788, 1.408, 17.851], [5.792, 5.497, 14.095], [10.554, 1.313, 18.022], [7.79, 7.284, 15.466], [4.827, 4.289, 17.762], [2.552, 1.382, 17.54], [7.608, 3.311, 16.202], [3.871, 3.44, 15.294], [6.424, 7.617, 12.963], [5.256, 5.938, 10.968], [4.059, 7.941, 16.654], [6.453, 5.5, 12.424]]}, "run_times": ["melt and quench of 2 cells with the learned potential PET-MAD, 64 runs (167 atoms): 3,027 to 7,310 s each on 4 vCPUs (AMD EPYC, Intel Xeon).", "r²SCAN relaxation, 128 runs (167 atoms): 113 to 884 s each on 16 vCPUs (AMD EPYC, Intel Xeon).", "HSE06 single point, 4 runs (167 atoms): 478 to 940 s each on 16 vCPUs (AMD EPYC, Intel Xeon)."]}